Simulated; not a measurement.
{"formula": "GdCuO2", "space_group": "P6_3/mmc", "property": "magnetic ground state among collinear orders", "method": {"name": "r²SCAN", "program": "dft", "known_error": "On compounds whose moments are Gd's in our tests, it told rightly whether a magnet has a net moment or is an antiferromagnet in 74 of 88, and gave a net moment to 14 of the 68 antiferromagnets. Its competing phases and elements may have used one too. Put on one zero, their energies agreed within 0.13 meV per atom in nine of ten, but about one magnetic run in fifty ended in another state."}, "notes": ["The moments are spins alone, and a site's is that within a sphere whose radius is about 0.4 of its atom's shortest bond.", "r²SCAN binds monovalent Cu in oxides too weakly against divalent Cu and the metal, by about 0.1 eV for each Cu atom in our test against measurement. So it makes Cu₂O unstable against CuO and Cu, though the real one is stable.", "The gap in r²SCAN is typically 20 to 30% too narrow, by our tests.", "The nearest spins form triangles, whose three spins can't all be opposed. So a non-collinear order, which this search leaves out, may be lower."], "caution": "Some of these results are doubtful; see the notes after them.", "values": {"magnetic_order": "antiferromagnetic", "kind_of_order_is_decided_in_this_method": true, "net_moment_μB_per_formula_unit": 0.0, "site_moments_μB": {"Gd": [6.86, -6.86]}, "list_of_orders": [{"order": "the ground state's order (spins opposed in 2/3 of the Gd–Gd pairs at 3.61 Å, all at 5.66 Å and 1/3 at 6.26 Å)", "energy_meV_per_magnetic_atom": -4.4}, {"order": "spins opposed in 2/3 of the Gd–Gd pairs at 3.61 Å, all at 5.66 Å and 2/3 at 6.26 Å", "energy_meV_per_magnetic_atom": -4.4}, {"order": "spins opposed in 2/3 of the Gd–Gd pairs at 3.61 Å, half at 5.66 Å and 2/3 at 6.26 Å", "energy_meV_per_magnetic_atom": -4.3}, {"order": "spins opposed in 2/3 of the Gd–Gd pairs at 3.61 Å, none at 5.66 Å and 1/3 at 6.26 Å", "energy_meV_per_magnetic_atom": -4.3}, {"order": "parallel spins", "energy_meV_per_magnetic_atom": 0}]}, "structure": {"cell": {"a": 3.612, "c": 11.329}, "sites": [["Gd", "2a", 0, 0, 0], ["Cu", "2c", "1/3", "2/3", 0.25], ["O", "4f", "1/3", "2/3", 0.0908]], "relaxed_in": "r²SCAN", "starting_structure": "a calculated one from the Open Quantum Materials Database"}, "ground_state": {"method": "r²SCAN", "program": "dft", "energy_above_hull_meV_per_atom": 21}, "notes_on_the_results": {"notes": ["By their coarse meshes of k-points, the list's energies can be several meV off.", "Spins are opposed in 2/3 of the Gd–Gd pairs at 3.61 Å.", "This is the lowest state found from eight collinear starts. The list's distances and energies, per Gd, are from rougher runs with fewer k-points, on the structure relaxed from parallel spins. With the full k-points, and relaxed only where that promised a gain, this state lies 4.4 meV per Gd below parallel spins. Relaxing this order promised next to no gain, so its structure is the one to which the parallel start relaxed. The list leaves out further states, from −4.3 up."]}}